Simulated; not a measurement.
{"formula": "Pd5Si", "space_group": "Cmcm", "property": "plasma frequency and Fermi velocity", "method": {"name": "r²SCAN", "program": "The DFT code and BoltzTraP2 26.3.1", "known_error": "In our tests on 28 metals, its plasma frequencies missed the measured ones by 13% in the median and were mostly too high, most of all in the magnets Fe and FeSn, at 1.7 and 2.6 times the measured."}, "notes": ["BoltzTraP2 interpolated the bands from 1393 irreducible k-points. The sums over the Fermi surface are at 300 K, without spin–orbit coupling. The plasma frequency is Drude's, unscreened. All electrons are taken to have one mean free path λ, which isn't calculated. Correlations that make electrons heavier are left out."], "caution": "The crystal's structure or ground state is in some doubt; see the notes after the results.", "values": {"plasma_frequency_eV": 4.29, "rms_fermi_velocity_1e5_m_per_s": 4.25, "resistivity_times_mean_free_path_1e-16_ohm_m2": 13.1, "lowest_plasma_frequency_eV": 4.09, "highest_plasma_frequency_eV": 4.44, "resistivity_times_mean_free_path_along_best_axis_1e-16_ohm_m2": 12.1, "resistivity_times_mean_free_path_along_worst_axis_1e-16_ohm_m2": 15.6}, "structure": {"cell": {"a": 2.911, "b": 15.833, "c": 7.603}, "sites": [["Pd", "4a", 0, 0, 0], ["Pd", "4c", 0, 0.3901, 0.25], ["Pd", "4c", 0, 0.5697, 0.25], ["Pd", "8f", 0, 0.1797, 0.0549], ["Si", "4c", 0, 0.7655, 0.25]], "relaxed_in": "r²SCAN", "starting_structure": "a calculated one from the Alexandria database"}, "ground_state": {"method": "r²SCAN", "program": "dft", "energy_above_hull_meV_per_atom": 72, "magnetic_order": "none"}, "notes_on_the_results": {"notes": ["The plasma frequency is 4.44 eV along c, 4.32 along a and 4.09 along b, with a root mean square of 4.29. On their own k-mesh, these sums have 0.57 states per eV and atom at the Fermi level.", "The resistivity times λ is 12.1 × 10⁻¹⁶ Ω m² along a, 12.2 along c and 15.6 along b, with a harmonic mean of 13.1.", "The remaining notes are on the crystal's structure and ground state.", "Another structure of this formula, one built by analogy with a form of Pd₅Ge, in space group C2/m, lies 62 meV per atom below the crystal."]}, "run_times": {"this_property": ["r²SCAN single point with band energies, 8 runs (12 atoms, 270 k-points): from 13 s (bands at 696 k-points) to 41 s (bands at 320 k-points) on 16 vCPUs, summing to 3.1 min.", "BoltzTraP2, band interpolation and Boltzmann transport, 4 runs (12 atoms, 12 bands): from 5 s (102 irreducible k-points) to 17 s (1,393 irreducible k-points) on 4 vCPUs (AMD EPYC), summing to 40 s.", "Together these used 52 vCPU-minutes."]}}